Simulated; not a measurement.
{"formula": "TaV3C", "space_group": "Pnma", "property": "electric field gradients and quadrupole couplings", "method": {"name": "r²SCAN", "program": "dft", "known_error": "In our tests on 74 crystals, 83 quadrupole couplings of various elements lay typically 10% from the measured ones, and within 25% four times in five, though small ones can be far off."}, "notes": ["The gradients are for atoms at rest. Vzz is the tensor's principal value of largest size. A coupling is the size of eQVzz/h, for the isotope's tabulated quadrupole moment Q (Stone, IAEA, INDC(NDS)-0833, 2021). A site's number counts its element's sites in the structure's order.", "Spin–orbit coupling is left out, which can move the gradients at and beside Ta. In our tests it moved some heavy elements' by next to nothing, and Bi's in Bi₂Se₃ by over half."], "caution": "Some of these results are doubtful; see the notes after them.", "structure": {"cell": {"a": 7.712, "b": 3.065, "c": 10.259}, "sites": [["Ta", "4c", 0.1698, 0.25, 0.0187], ["V", "4c", 0.0453, 0.25, 0.4195], ["V", "4c", 0.3438, 0.25, 0.2815], ["V", "4c", 0.4031, 0.25, 0.7329], ["C", "4c", 0.1447, 0.25, 0.6295]], "relaxed_in": "r²SCAN", "starting_structure": "a calculated one from the Alexandria database"}, "values": {"sites": {"Ta": {"Vzz_1e21_V_per_m2": -5.75, "asymmetry": 0.76, "isotope": "181Ta", "quadrupole_coupling_size_MHz": 441, "highest_NQR_line_MHz": 88.6}, "V1": {"Vzz_1e21_V_per_m2": 1.97, "asymmetry": 0.34, "Vzz_axis": "along b", "isotope": "51V", "quadrupole_coupling_size_MHz": 2.47, "highest_NQR_line_MHz": 0.523}, "V2": {"Vzz_1e21_V_per_m2": -3.58, "asymmetry": 0.12, "Vzz_axis": "at 57° to its shortest bond (to C)", "isotope": "51V", "quadrupole_coupling_size_MHz": 4.5, "highest_NQR_line_MHz": 0.963}, "V3": {"Vzz_1e21_V_per_m2": -1.96, "asymmetry": 0.26, "Vzz_axis": "along b", "isotope": "51V", "quadrupole_coupling_size_MHz": 2.46, "highest_NQR_line_MHz": 0.524}, "C": {"Vzz_1e21_V_per_m2": 0.41, "asymmetry": 0.06}}}, "ground_state": {"method": "r²SCAN", "program": "dft", "energy_above_hull_meV_per_atom": 41, "magnetic_order": "none"}, "notes_on_the_results": {"notes": ["By Löwdin's projections, V1's d orbitals hold 3.99 electrons, and dxy + dx²−y² − (dxz + dyz)/2 − dz² is +0.05, with z along the axis of Vzz; V2's d orbitals hold 3.95 electrons, and dxy + dx²−y² − (dxz + dyz)/2 − dz² is −0.08, with z along the axis of Vzz; V3's d orbitals hold 4.03 electrons, and dxy + dx²−y² − (dxz + dyz)/2 − dz² is −0.15, with z along the axis of Vzz. These counts move charge from anions to cations, so they compare only between sites with like neighbours, and to about 0.03 electron. A positive imbalance makes Vzz more positive, but uneven p orbitals, which aren't counted, often outweigh it.", "At Ta and C, a coarser mesh of k-points may change the gradient by up to a quarter, or by 0.04 × 10²¹ V/m² where it is small."]}, "run_times": {"this_property": ["r²SCAN single point with electric field gradients, 2 runs (20 atoms): 18 s (390 k-points) and 28 s (800 k-points) on 16 vCPUs (AMD EPYC).", "r²SCAN single point (20 atoms, 390 k-points): 26 s on 16 vCPUs (AMD EPYC).", "Together these used 19 vCPU-minutes."]}}